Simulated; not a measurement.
{"formula": "Y2NiAlSi", "space_group": "Imm2", "property": "magnetic ground state among collinear orders", "method": {"name": "r²SCAN", "program": "dft", "known_error": "On metals of V to Ni other than oxides and halides in our tests, it told rightly whether a magnet has a net moment or is an antiferromagnet in 82 of 96, made strong magnets' net moments 14% too large on average, and gave moments to 13 of 22 that have no magnetic order. Its competing phases and elements may have used any of our builds. Put on one zero, their energies agreed within 0.13 meV per atom in nine of ten, but about one magnetic run in fifty ended in another state."}, "notes": ["The moments are spins alone, and a site's is that within a sphere whose radius is about 0.4 of its atom's shortest bond.", "The polarisation is averaged over about 0.1 eV.", "Moments that are too large can reverse the polarisation's sign, as they do in iron.", "In our tests r²SCAN made most magnetic metals' net moments too large, a few by over half. A weak moment can be several times too large, and even a large one may not be real."], "caution": "Some of these results are doubtful; see the notes after them.", "structure": {"cell": {"a": 4.026, "b": 8.747, "c": 5.599}, "sites": [["Y", "4d", 0, 0.2938, 0], ["Ni", "2a", 0, 0, 0.2923], ["Al", "2b", 0, 0.5, 0.5126], ["Si", "2a", 0, 0, 0.7177]], "relaxed_in": "r²SCAN", "starting_structure": "a calculated one from the Open Quantum Materials Database"}, "values": {"magnetic_order": "ferromagnetic", "kind_of_order_is_decided_in_this_method": false, "net_moment_μB_per_formula_unit": 0.41, "magnetisation_T": 0.048, "site_moments_μB": {"Y": 0.09, "Ni": -0.11}, "spin_polarisation_at_fermi_level_percent": 48, "list_of_orders": [{"order": "parallel spins", "energy_meV_per_magnetic_atom": 0}, {"order": "no moments", "energy_meV_per_magnetic_atom": 4.3}]}, "ground_state": {"method": "r²SCAN", "program": "dft", "energy_above_hull_meV_per_atom": 110}, "notes_on_the_results": {"notes": ["By their coarse meshes of k-points, the list's energies can be several meV off.", "The magnetic order is undecided, since a rougher run with opposed spins, which are slight within the atomic spheres, ended near or below parallel spins and wasn't followed up. The values are for the lowest of the other states. DFT often gives a metal weak moments that the real one lacks, so this one's may not be real.", "No state is clearly lower than this one, of those found from seven collinear starts. The list's distances and energies, per Y or Ni atom, are from rougher runs with fewer k-points, on the structure relaxed from parallel spins. With the two compared states relaxed and with the full k-points, the best other state lies 5.2 meV per Y or Ni atom higher. One rougher run, whose opposed spins are slight within the atomic spheres, ended 2.0 meV per Y or Ni atom above parallel spins, and isn't counted among the other states. So parallel spins may lead by less or not at all."]}}